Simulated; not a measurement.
{"material": "Mo₃Ge on InGaAs₂(001)", "family": "metallic compounds on III–V and II–VI semiconductors", "design": {"semiconductor": "InGaAs2", "face": "(001)", "contact": "Mo3Ge"}, "name": "Mo₃Ge on InGaAs₂(001)", "semiconductor": "InGaAs2", "semiconductor_face": "(001)", "contact": "Mo3Ge", "contact_structure": "A15", "contact_space_group": "Pm-3n", "spin": "none, so any magnetic order is left out", "terminating_element": null, "segregated_element": null, "method": "Periodic cells of alternating semiconductor and contact, each with two interfaces and its own orientation of the contact, which takes the strain. The learned potential PET-MAD chose each cell's endings and arrangement. Our DFT code then relaxed all but the semiconductor's middle in r²SCAN (PAW, 480 eV). A barrier joins r²SCAN's Fermi level to the bulk's HSE06 band edges through the electrostatic potential in that middle, with spin–orbit coupling in the valence edge. It and the interface energy are means of the cell's two interfaces. The interface energy is against the bulk semiconductor and the strained contact, whose strain energy is the learned potential's, at the chemical potentials given, which are in the middle of any range that is left free, and against the pure element for any added atoms. That with no reservoir has each cell at the potentials that favour it least, of those that the two crystals allow with the difference between the two mixed elements held as given. A relaxation has settled once its forces are under 0.12 eV/Å and the next step promises under 0.03 eV, or once they are under 0.35 eV/Å and two steps have gained under 0.03 eV.", "check_against_measurements": {"summary": "This method failed its comparison with measurements on such contacts. Against 47 published barriers of cleanly laid contacts on III–V crystals, nearly all pure metals and two on an antimony-covered face, it was 0.30 eV off (root mean square), and 0.19 eV too low on average. The difference between two contacts on one crystal was 0.22 eV off, which is worse than the 0.17 eV of predicting none, though the difference between two semiconductors under one metal did beat that. These compounds, the ordered alloys and interface energies are unchecked. So these values are this method's, and aren't known to be a real contact's.", "properties": {}}, "notes": ["with one cell, the barrier is that of the arrangement found, and another search could give a different one", "arsenic's chemical potential is against its layers as r²SCAN relaxed them, which lie much further apart than in grey arsenic", "every interface is clean and at 0 K; the search lets the outer 3 to 4 Å of each crystal mix, which for a reactive metal can take up most or all of the contact, as that may be only 11 Å thick", "the search is short and can miss the lowest arrangement, and the barriers have no image lowering or band bending", "the k-mesh is shifted to leave out the zone's centre, so states at a band's very edge aren't sampled; a negative barrier means that the Fermi level lies in the band, and its size is rough", "VASP supplied the band edges' small steps from the k-mesh to the true extrema, and the spin–orbit shift", "the two mixed elements' chemical potentials differ as the energies of formation of InAs and GaAs do, or as nearly as the contact allows", "InGaAs₂ is an ordered crystal, which stands for the alloy with equal parts"], "caution": "Some of these results are doubtful; see the notes after them.", "electron_barrier_eV": -0.05, "hole_barrier_eV": 0.57, "hse06_band_gap_eV": 0.52, "interface_energy_J_per_m2": 1.06, "interface_energy_with_no_reservoir_J_per_m2": 1.38, "values_are": "means over the cells", "cells_without_a_result": 0, "barrier_standard_error_eV": 0.14, "barrier_standard_error_is": "from the 0.14 eV by which such a contact's cells usually scatter", "chemical_potentials_against_the_elements_eV": {"In": -0.36, "Ga": -0.49, "As": -0.36, "Mo": -0.11, "Ge": -0.32}, "cells": [{"contact_face": "(110)", "contact_strains_percent": [3.1, -2.8], "area_angstrom2": 103.5, "formula": "As54Ga24Ge18In24Mo72", "electron_barrier_eV": -0.05, "hole_barrier_eV": 0.57, "interface_energy_J_per_m2": 1.06, "rough_electron_barriers_at_the_semiconductors_upper_and_lower_faces_from_the_field_in_its_middle_eV": [0.03, -0.14], "k_mesh": [4, 2, 1], "largest_force_eV_per_angstrom": 0.075, "relaxation_settled": true, "thickest_mixed_layer_angstrom": 0.0, "contact_atoms": 90, "contact_atoms_over_3.6_angstrom_from_the_semiconductors": 54, "structure_from_the_learned_potential": {"lattice_angstrom": [[8.308, 0.0, 0.0], [0.0, 12.462, 0.0], [3.458, -6.23, 38.29]], "species": ["Ge", "Ge", "Ge", "Ge", "Ge", "Ge", "Mo", "Mo", "Mo", "Mo", "Mo", "Mo", "Mo", "Mo", "Mo", "Mo", "Mo", "Mo", "Mo", "Mo", "Mo", "Mo", "Mo", "Mo", "As", "As", "As", "As", "As", "As", "In", "In", "In", "In", "In", "In", "As", "As", "As", "As", "As", "As", "Ga", "Ga", "Ga", "Ga", "Ga", "Ga", "As", "As", "As", "As", "As", "As", "In", "In", "In", "In", "In", "In", "As", "As", "As", "As", "As", "As", "Ga", "Ga", "Ga", "Ga", "Ga", "Ga", "As", "As", "As", "As", "As", "As", "In", "In", "In", "In", "In", "In", "As", "As", "As", "As", "As", "As", "Ga", "Ga", "Ga", "Ga", "Ga", "Ga", "As", "As", "As", "As", "As", "As", "In", "In", "In", "In", "In", "In", "As", "As", "As", "As", "As", "As", "Ga", "Ga", "Ga", "Ga", "Ga", "Ga", "As", "As", "As", "As", "As", "As", "Mo", "Mo", "Mo", "Mo", "Mo", "Mo", "Mo", "Mo", "Mo", "Mo", "Mo", "Mo", "Mo", "Mo", "Mo", "Mo", "Mo", "Mo", "Ge", "Ge", "Ge", "Ge", "Ge", "Ge", "Mo", "Mo", "Mo", "Mo", "Mo", "Mo", "Mo", "Mo", "Mo", "Mo", "Mo", "Mo", "Mo", "Mo", "Mo", "Mo", "Mo", "Mo", "Ge", "Ge", "Ge", "Ge", "Ge", "Ge", "Mo", "Mo", "Mo", "Mo", "Mo", "Mo", "Mo", "Mo", "Mo", "Mo", "Mo", "Mo", "Mo", "Mo", "Mo", "Mo", "Mo", "Mo"], "cartesian_positions_angstrom": [[6.272, 6.241, -15.612], [2.063, 6.213, -15.611], [3.493, 10.39, -15.578], [0.728, 2.066, -15.576], [4.842, 2.063, -15.573], [7.608, 10.388, -15.58], [0.05, 4.692, -14.706], [8.279, 7.762, -14.707], [2.739, 3.603, -14.698], [5.592, 8.85, -14.7], [2.834, 0.542, -14.65], [5.497, 11.907, -14.648], [5.564, 4.161, -13.946], [4.166, 6.227, -13.949], [2.768, 8.288, -13.949], [0.012, -0.008, -13.888], [6.947, 2.088, -13.886], [1.387, 10.364, -13.891], [3.977, 10.762, -12.929], [4.349, 1.698, -12.929], [6.782, 6.614, -12.942], [1.539, 5.846, -12.943], [7.018, 9.917, -12.927], [1.311, 2.54, -12.924], [3.493, 4.173, -12.26], [4.833, 8.291, -12.262], [7.674, 4.215, -12.194], [0.656, 8.244, -12.194], [6.257, 12.394, -12.19], [2.066, 0.066, -12.189], [6.162, 2.268, -10.524], [2.156, 10.195, -10.526], [6.322, 6.335, -10.224], [1.989, 6.137, -10.222], [6.315, 10.213, -10.222], [2.003, 2.268, -10.218], [4.167, 10.371, -8.724], [4.148, 2.103, -8.718], [8.168, 2.072, -8.711], [0.147, 10.4, -8.714], [4.157, 6.237, -8.7], [0.002, 6.235, -8.519], [0.001, 0.004, -7.314], [8.238, 4.117, -7.25], [8.385, 8.354, -7.252], [4.155, 12.465, -7.329], [4.112, 4.16, -7.298], [4.204, 8.317, -7.299], [6.23, -0.008, -5.948], [6.17, 4.148, -5.91], [6.275, 8.322, -5.93], [2.082, 12.471, -5.948], [2.041, 4.141, -5.929], [2.145, 8.314, -5.911], [6.231, 10.385, -4.323], [6.231, 2.077, -4.323], [6.231, 6.231, -4.323], [2.077, 10.385, -4.323], [2.077, 2.077, -4.323], [2.077, 6.231, -4.323], [0.0, 10.385, -2.726], [8.308, 2.077, -2.726], [8.308, 6.231, -2.726], [4.154, 10.385, -2.726], [4.154, 2.077, -2.726], [4.154, 6.231, -2.726], [0.0, 0.0, -1.363], [8.308, 4.154, -1.363], [8.308, 8.308, -1.363], [4.154, 12.462, -1.363], [4.154, 4.154, -1.363], [4.154, 8.308, -1.363], [6.231, 0.0, 0.0], [6.231, 4.154, 0.0], [6.231, 8.308, 0.0], [2.077, 12.462, 0.0], [2.077, 4.154, 0.0], [2.077, 8.308, 0.0], [6.231, 10.385, 1.597], [6.231, 2.077, 1.597], [6.231, 6.231, 1.597], [2.077, 10.385, 1.597], [2.077, 2.077, 1.597], [2.077, 6.231, 1.597], [0.0, 10.385, 3.195], [8.308, 2.077, 3.195], [8.308, 6.231, 3.195], [4.154, 10.385, 3.195], [4.154, 2.077, 3.195], [4.154, 6.231, 3.195], [0.0, 0.0, 4.557], [8.308, 4.154, 4.557], [8.308, 8.308, 4.557], [4.154, 12.462, 4.557], [4.154, 4.154, 4.557], [4.154, 8.308, 4.557], [6.224, -0.028, 5.898], [6.238, 4.169, 5.9], [6.231, 8.302, 5.889], [2.087, 12.477, 5.944], [2.068, 4.131, 5.944], [2.078, 8.302, 5.992], [6.225, 2.069, 7.439], [6.2, 10.352, 7.49], [6.258, 6.253, 7.49], [2.076, 2.073, 7.588], [2.133, 10.43, 7.577], [2.018, 6.175, 7.581], [8.273, 10.451, 9.081], [4.188, 6.136, 9.083], [8.237, 2.071, 9.125], [4.218, 2.049, 9.133], [4.226, 10.365, 9.242], [8.234, 6.227, 9.243], [7.524, 4.074, 10.449], [4.925, 0.043, 10.468], [4.025, 8.163, 10.484], [0.14, 8.43, 10.485], [4.545, 4.116, 10.574], [7.932, 0.006, 10.576], [1.506, 6.252, 12.398], [2.663, 10.356, 12.396], [5.564, 6.334, 12.431], [6.917, 10.277, 12.429], [4.165, 2.05, 12.474], [8.313, 2.106, 12.472], [6.383, 3.878, 12.86], [6.091, 0.269, 12.86], [0.788, 12.097, 13.031], [3.383, 4.522, 13.035], [3.601, 7.964, 13.038], [0.561, 8.643, 13.039], [3.447, -0.035, 14.01], [0.725, 4.183, 14.016], [4.828, 10.364, 14.05], [7.65, 6.244, 14.055], [2.087, 2.075, 14.058], [6.239, 8.305, 14.103], [4.811, 5.66, 14.827], [7.668, 10.952, 14.824], [4.945, 2.617, 14.832], [7.534, 1.54, 14.83], [2.021, 9.838, 14.862], [2.143, 6.774, 14.868], [6.922, 4.157, 15.687], [5.561, -0.004, 15.682], [1.364, 0.007, 15.716], [2.809, 4.148, 15.722], [4.137, 8.3, 15.748], [0.033, 8.314, 15.751], [6.242, 6.744, 16.591], [0.688, 2.596, 16.554], [3.464, 10.915, 16.57], [6.231, 9.862, 16.589], [0.704, 5.696, 16.578], [3.482, 1.556, 16.55], [3.474, 6.226, 17.48], [6.239, 2.077, 17.47], [0.694, 10.388, 17.475], [4.862, 4.153, 17.476], [7.616, 0.002, 17.469], [2.084, 8.306, 17.497], [7.616, 7.771, 18.346], [2.084, 3.627, 18.331], [4.848, 11.939, 18.326], [4.857, 8.83, 18.346], [7.627, 4.673, 18.34], [2.087, 0.527, 18.323], [1.394, 6.225, 19.225], [4.159, 2.079, 19.205], [6.929, 10.383, 19.214], [5.549, 6.228, 19.232], [8.324, 2.08, 19.205], [2.779, 10.385, 19.215], [3.475, 4.675, 20.096], [6.24, 0.526, 20.078], [0.702, 8.825, 20.096], [3.462, 7.772, 20.108], [6.237, 3.627, 20.09], [0.696, 11.936, 20.078], [0.698, 4.153, 20.96], [3.469, -0.001, 20.938], [6.24, 8.305, 20.964], [2.085, 2.078, 20.953], [4.853, 10.382, 20.956], [7.624, 6.229, 20.984], [4.862, 5.7, 21.87], [7.616, 1.549, 21.83], [2.087, 9.847, 21.85], [2.077, 6.75, 21.872], [4.851, 2.603, 21.848], [7.631, 10.905, 21.832]]}, "structure_relaxed_in_r2scan": {"lattice_angstrom": [[8.308, 0.0, 0.0], [0.0, 12.462, 0.0], [3.463, -6.233, 38.383]], "species": ["Ge", "Ge", "Ge", "Ge", "Ge", "Ge", "Mo", "Mo", "Mo", "Mo", "Mo", "Mo", "Mo", "Mo", "Mo", "Mo", "Mo", "Mo", "Mo", "Mo", "Mo", "Mo", "Mo", "Mo", "As", "As", "As", "As", "As", "As", "In", "In", "In", "In", "In", "In", "As", "As", "As", "As", "As", "As", "Ga", "Ga", "Ga", "Ga", "Ga", "Ga", "As", "As", "As", "As", "As", "As", "In", "In", "In", "In", "In", "In", "As", "As", "As", "As", "As", "As", "Ga", "Ga", "Ga", "Ga", "Ga", "Ga", "As", "As", "As", "As", "As", "As", "In", "In", "In", "In", "In", "In", "As", "As", "As", "As", "As", "As", "Ga", "Ga", "Ga", "Ga", "Ga", "Ga", "As", "As", "As", "As", "As", "As", "In", "In", "In", "In", "In", "In", "As", "As", "As", "As", "As", "As", "Ga", "Ga", "Ga", "Ga", "Ga", "Ga", "As", "As", "As", "As", "As", "As", "Mo", "Mo", "Mo", "Mo", "Mo", "Mo", "Mo", "Mo", "Mo", "Mo", "Mo", "Mo", "Mo", "Mo", "Mo", "Mo", "Mo", "Mo", "Ge", "Ge", "Ge", "Ge", "Ge", "Ge", "Mo", "Mo", "Mo", "Mo", "Mo", "Mo", "Mo", "Mo", "Mo", "Mo", "Mo", "Mo", "Mo", "Mo", "Mo", "Mo", "Mo", "Mo", "Ge", "Ge", "Ge", "Ge", "Ge", "Ge", "Mo", "Mo", "Mo", "Mo", "Mo", "Mo", "Mo", "Mo", "Mo", "Mo", "Mo", "Mo", "Mo", "Mo", "Mo", "Mo", "Mo", "Mo"], "cartesian_positions_angstrom": [[6.282, 6.253, -15.695], [2.044, 6.205, -15.694], [3.497, 10.411, -15.661], [0.74, 2.07, -15.646], [4.827, 2.042, -15.659], [7.585, 10.39, -15.647], [0.056, 4.7, -14.751], [8.271, 7.76, -14.754], [2.758, 3.608, -14.753], [5.568, 8.849, -14.752], [2.837, 0.536, -14.674], [5.482, 11.914, -14.671], [5.576, 4.177, -14.03], [4.163, 6.228, -14.032], [2.75, 8.281, -14.03], [0.009, -0.004, -13.959], [6.954, 2.1, -13.978], [1.37, 10.356, -13.976], [3.816, 10.618, -12.988], [4.511, 1.84, -12.988], [6.742, 6.574, -13.012], [1.584, 5.881, -13.011], [6.994, 9.94, -12.978], [1.325, 2.516, -12.979], [3.496, 4.194, -12.328], [4.829, 8.262, -12.327], [7.7, 4.18, -12.28], [0.624, 8.278, -12.281], [6.275, 12.41, -12.272], [2.052, 0.05, -12.271], [5.923, 2.203, -10.452], [2.396, 10.255, -10.453], [6.316, 6.308, -10.273], [1.993, 6.152, -10.271], [6.427, 10.244, -10.249], [1.888, 2.216, -10.249], [4.328, 10.397, -8.625], [3.988, 2.067, -8.626], [8.051, 2.062, -8.733], [0.264, 10.402, -8.733], [4.156, 6.232, -8.711], [0.0, 6.232, -8.547], [0.002, 0.0, -7.336], [8.202, 4.106, -7.277], [8.418, 8.359, -7.277], [4.157, 12.464, -7.248], [4.063, 4.157, -7.291], [4.25, 8.307, -7.291], [6.253, -0.003, -5.925], [6.141, 4.153, -5.918], [6.317, 8.314, -5.926], [2.06, 12.466, -5.925], [1.994, 4.149, -5.926], [2.171, 8.31, -5.918], [6.231, 10.385, -4.323], [6.231, 2.077, -4.323], [6.231, 6.231, -4.323], [2.077, 10.385, -4.323], [2.077, 2.077, -4.323], [2.077, 6.231, -4.323], [0.0, 10.385, -2.726], [8.308, 2.077, -2.726], [8.308, 6.231, -2.726], [4.154, 10.385, -2.726], [4.154, 2.077, -2.726], [4.154, 6.231, -2.726], [0.0, 0.0, -1.363], [8.308, 4.154, -1.363], [8.308, 8.308, -1.363], [4.154, 12.462, -1.363], [4.154, 4.154, -1.363], [4.154, 8.308, -1.363], [6.231, 0.0, 0.0], [6.231, 4.154, 0.0], [6.231, 8.308, 0.0], [2.077, 12.462, 0.0], [2.077, 4.154, 0.0], [2.077, 8.308, 0.0], [6.231, 10.385, 1.597], [6.231, 2.077, 1.597], [6.231, 6.231, 1.597], [2.077, 10.385, 1.597], [2.077, 2.077, 1.597], [2.077, 6.231, 1.597], [0.0, 10.385, 3.195], [8.308, 2.077, 3.195], [8.308, 6.231, 3.195], [4.154, 10.385, 3.195], [4.154, 2.077, 3.195], [4.154, 6.231, 3.195], [0.0, 0.0, 4.557], [8.308, 4.154, 4.557], [8.308, 8.308, 4.557], [4.154, 12.462, 4.557], [4.154, 4.154, 4.557], [4.154, 8.308, 4.557], [6.224, -0.028, 5.894], [6.24, 4.18, 5.893], [6.231, 8.308, 5.879], [2.09, 12.477, 5.94], [2.065, 4.137, 5.94], [2.077, 8.308, 5.976], [6.235, 2.076, 7.428], [6.198, 10.349, 7.49], [6.268, 6.266, 7.487], [2.08, 2.075, 7.589], [2.181, 10.426, 7.575], [1.977, 6.189, 7.571], [8.301, 10.391, 9.036], [4.166, 6.22, 9.032], [8.239, 2.031, 9.123], [4.232, 2.119, 9.123], [4.256, 10.437, 9.266], [8.212, 6.177, 9.262], [7.367, 4.008, 10.432], [5.112, 0.145, 10.432], [4.011, 8.22, 10.485], [0.153, 8.389, 10.486], [4.35, 4.227, 10.568], [8.114, -0.075, 10.572], [1.516, 6.245, 12.42], [2.656, 10.36, 12.419], [5.571, 6.293, 12.432], [6.913, 10.318, 12.432], [4.137, 2.022, 12.468], [8.342, 2.118, 12.468], [6.413, 3.819, 12.96], [6.079, 0.34, 12.958], [0.776, 12.1, 13.036], [3.397, 4.499, 13.034], [3.66, 7.978, 13.057], [0.513, 8.627, 13.058], [3.442, -0.035, 14.065], [0.733, 4.18, 14.067], [4.825, 10.365, 14.065], [7.655, 6.239, 14.072], [2.088, 2.075, 14.101], [6.242, 8.301, 14.118], [4.819, 5.659, 14.824], [7.658, 10.947, 14.827], [4.929, 2.619, 14.813], [7.559, 1.533, 14.821], [2.024, 9.827, 14.854], [2.148, 6.773, 14.857], [6.912, 4.143, 15.733], [5.569, 0.004, 15.722], [1.354, -0.013, 15.747], [2.823, 4.155, 15.755], [4.126, 8.294, 15.775], [0.046, 8.313, 15.776], [6.238, 6.738, 16.609], [0.683, 2.587, 16.595], [3.453, 10.898, 16.606], [6.24, 9.869, 16.607], [0.722, 5.708, 16.608], [3.495, 1.562, 16.597], [3.476, 6.226, 17.516], [6.241, 2.073, 17.503], [0.697, 10.381, 17.512], [4.863, 4.15, 17.508], [7.621, -0.004, 17.499], [2.085, 8.303, 17.532], [7.622, 7.761, 18.363], [2.088, 3.625, 18.354], [4.849, 11.937, 18.339], [4.854, 8.836, 18.363], [7.636, 4.673, 18.356], [2.088, 0.527, 18.336], [1.398, 6.224, 19.248], [4.161, 2.081, 19.229], [6.93, 10.375, 19.229], [5.548, 6.224, 19.243], [8.32, 2.078, 19.225], [2.778, 10.379, 19.237], [3.467, 4.678, 20.121], [6.236, 0.528, 20.095], [0.703, 8.823, 20.12], [3.478, 7.77, 20.13], [6.24, 3.631, 20.11], [0.703, 11.93, 20.094], [0.702, 4.148, 20.979], [3.472, -0.002, 20.949], [6.242, 8.302, 20.978], [2.085, 2.078, 20.958], [4.858, 10.376, 20.957], [7.625, 6.225, 20.97], [4.88, 5.723, 21.886], [7.622, 1.551, 21.84], [2.105, 9.853, 21.86], [2.066, 6.729, 21.886], [4.837, 2.604, 21.856], [7.627, 10.903, 21.844]]}}], "notes_on_the_results": {"notes": ["in cell 1 the two interfaces together are rich in the semiconductor's anions, as the search could choose among a face's endings and add atoms; a real contact with fewer to draw on could have another barrier", "at electron barriers under 0.17 eV the Fermi level is inside r²SCAN's own conduction band, whose electrons may hold the barrier up", "the search could add or remove atoms at the chemical potentials given, as if from a reservoir, and the interface energy includes what that gained; had the two crystals been their only source, with pure elements left over or the alloy's proportions shifted, the same cells would give 1.38 J/m², or less if those elements reacted in turn", "along (001) this ordered alloy is a stack of pure planes, and the search tried only three of each face's four endings, so which parent compound's layer meets the contact, and a surplus of up to a plane, may come from that limit or from only a slight preference", "the calculated gap is 0.2 to 0.4 eV narrower than the measured one"]}, "run_times": ["structure search with the learned potential PET-MAD, 3 runs (186 to 193 atoms): 853 to 1,345 s each on 16 vCPUs (AMD EPYC).", "r²SCAN relaxation in our DFT code (192 atoms): 470 s on 60 vCPUs (Intel Xeon).", "r²SCAN single point in our DFT code (192 atoms): 637 s on 60 vCPUs (Intel Xeon)."]}